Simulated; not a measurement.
{"formula": "Ca2ZnAsP", "space_group": "P2_1/m", "property": "effective masses", "method": {"name": "r²SCAN without spin–orbit coupling or phonons, as the bare bands' conductivity masses, averaged over each edge's carriers at 300 K", "program": "The DFT code and BoltzTraP2 26.3.1", "known_error": "In our tests against HSE06 with spin–orbit coupling, r²SCAN's mean masses were 8% off for the electrons of 12 semiconductors and 13% off for the holes of nine, which were mostly too light."}, "notes": ["A carrier's mass is the harmonic mean over directions.", "The distance to the next band is the least at one k-point, among the states within 0.1 eV of the edge."], "caution": "The crystal's structure or ground state is in some doubt; see the notes after the results.", "values": {"electron_mass_mₑ": 0.34, "electron_masses_by_direction_mₑ": {"along b": 0.19, "along c": 0.33, "normal to the bc plane": 2.6}, "electron_density_of_states_mass_mₑ": 0.53, "effective_density_of_conduction_states_at_300_K_per_cm3": 9.8e+18, "conduction_bottom_at": "Γ", "distance_to_the_next_conduction_band_eV": 0.62, "hole_mass_mₑ": 0.4, "hole_masses_by_direction_mₑ": {"along b": 0.19, "at 14° from the normal to the ab plane": 0.7, "at 14° from a": 1.2}, "hole_density_of_states_mass_mₑ": 0.54, "effective_density_of_valence_states_at_300_K_per_cm3": 9.9e+18, "valence_top_at": "Γ", "distance_to_the_next_valence_band_eV": 0.01}, "structure": {"cell": {"a": 6.34, "b": 4.231, "c": 8.609, "beta": 93.41}, "sites": [["Ca", "2e", 0.1638, 0.25, 0.3515], ["Ca", "2e", 0.2445, 0.25, 0.9147], ["Zn", "2e", 0.512, 0.25, 0.6413], ["As", "2e", 0.7102, 0.25, 0.3816], ["P", "2e", 0.7599, 0.25, 0.8625]], "relaxed_in": "r²SCAN", "starting_structure": "a calculated one from the Alexandria database"}, "ground_state": {"method": "r²SCAN", "program": "dft", "energy_above_hull_meV_per_atom": 56, "magnetic_order": "none"}, "notes_on_the_results": {"notes": ["The remaining notes are on the crystal's structure and ground state.", "The crystal's relaxation moved far from the starting structure.", "At its size, the gap in r²SCAN is typically 20 to 40% too narrow, by our tests, and can be under half the real one."]}, "run_times": {"this_property": ["r²SCAN single point with band energies, 6 runs (10 atoms, 96 k-points): from 9 s (bands at 222 k-points) to 16 s (bands at 320 k-points) on 16 vCPUs (Intel Xeon), summing to 76 s.", "BoltzTraP2, band interpolation and Boltzmann transport (10 atoms, 5 bands, 620 irreducible k-points): 23 s on 4 vCPUs (AMD EPYC).", "Together these used 22 vCPU-minutes."]}}